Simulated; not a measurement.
{"formula": "NaZnPO4", "space_group": "P2_1/c", "property": "point defect", "of": {"defect": "N on O's site", "site": ["O", "4e", 0.3055, 0.6441, 0.087]}, "method": {"name": "HSE06 supercell at one k-point, with the atoms held where r²SCAN left them after a search in PBEsol, and corrected for its size", "program": "VASP 6.6.1, with our DFT code for the band gap and the permittivities, and pydefect 0.10.1 for the correction"}, "notes": ["Each charge's spin was chosen at a k-point that splits degenerate levels, and in PBEsol unless another came close there, so a higher one may be the true one. Only the nearest neighbours are listed, so longer bonds may be left out.", "The remaining notes are on the crystal's structure and ground state.", "The gap in r²SCAN is typically 20 to 30% too narrow, by our tests."], "caution": "Some of these results are doubtful; see the notes after them.", "values": {"host_band_gap_eV": 5.87, "stable_charges": [1, 0, -1], "transition_levels": [{"charges": "+1/0", "above_valence_band_eV": 0.75, "below_conduction_band_eV": 5.12}, {"charges": "0/-1", "above_valence_band_eV": 2.93, "below_conduction_band_eV": 2.93}]}, "structure": {"cell": {"a": 5.201, "b": 9.957, "c": 8.991, "beta": 124.95}, "sites": [["Na", "4e", 0.2007, 0.1164, 0.4841], ["Zn", "4e", 0.3019, 0.6699, 0.5068], ["P", "4e", 0.4202, 0.0983, 0.2195], ["O", "4e", 0.1126, 0.1265, 0.202], ["O", "4e", 0.3055, 0.6441, 0.087], ["O", "4e", 0.4164, 0.1745, 0.0701], ["O", "4e", 0.4724, 0.553, 0.714]], "relaxed_in": "r²SCAN", "starting_structure": "a calculated one from the Materials Project"}, "ground_state": {"method": "r²SCAN", "program": "our DFT code", "energy_above_hull_meV_per_atom": 0, "magnetic_order": "none"}, "notes_on_the_results": {"notes": ["Charges from +1 to −1 were calculated, in a supercell of 112 atoms whose images lie 12.4 Å apart. There, at one mean-value k-point, away from Γ, VASP relaxed twelve defect structures with PBEsol, and then, with r²SCAN, the best at each charge that the defect held. A relaxation stops, often at its first step in the second functional, once it is predicted to gain under 4 meV more in the first or 8 meV in the second, and that gain is counted. One that runs out of steps may have up to 50 meV left. The size correction (after Kumagai and Oba) uses a static permittivity of 4.7 to 5.8 by axis. Of three sites it is on the one that is lowest at a charge of −1, by 0.21 and 0.21 eV in PBEsol. Its other charges were started only there, and on another site its levels may differ. Of the four sites that O has, only three were calculated.", "VASP then ran HSE06 on three of the defect's structures and on the perfect cell, with the atoms held. Those are the states that were stable in r²SCAN or might become so, and the hybrid hasn't tested any other charge. The valence-band top is the perfect cell's highest level, moved by r²SCAN's step from its k-point to the true top, and the gap of 5.9 eV is HSE06's by our DFT code.", "As the Fermi level rises through the gap, the defect's charge goes from +1 to 0, then −1. (+1/0) lies 0.75 eV above the valence-band top and 5.12 eV below the conduction-band bottom. (0/−1) lies 2.93 eV above the valence-band top and 2.93 eV below the conduction-band bottom.", "Counting from the valence-band top, the study from r²SCAN's energies, in the same gap, has (+1/0) at 0.97 eV; (0/−1) at 2.97 eV.", "At a charge of −1, it has 1 P at 1.57 Å, 1 Zn at 1.89 Å and 1 Na at 2.32 Å, where O had 1 P at 1.56 Å, 1 Zn at 1.98 Å and 1 Na at 2.34 Å. At a charge of 0, with one unpaired electron and 79% of the atoms' spin on one N, it has 1 P at 1.64 Å, 1 Zn at 1.95 Å and 1 Na at 2.39 Å, where O had 1 P at 1.56 Å, 1 Zn at 1.98 Å and 1 Na at 2.34 Å. At a charge of +1, with two unpaired electrons and 69% of the atoms' spin on one N, it has 1 P at 1.67 Å and 1 Zn at 2.00 Å, where O had 1 P at 1.56 Å, 1 Zn at 1.98 Å and 1 Na at 2.34 Å (of which 1 Na is now 2.58 Å away).", "At a charge of +1, HSE06 leaves a force of 1.5 eV/Å, net of any in the perfect cell, on an atom, so that state might gain up to some tenths of an eV by relaxing.", "HSE06 often makes so wide a gap too narrow, by a few tenths of an eV or, in the widest, by over 2 eV, so levels may lie further from one edge or both than is given, and one just inside the true gap may be missed.", "Another form of this crystal is 1 meV per atom lower, so this one may be unstable to a distortion that this supercell can't hold."], "on_the_method": {"known_error": "Only two deep acceptors' levels were checked, which were 0.06 and 0.13 eV deeper than measured."}}, "run_times": {"this_property": ["Our DFT code, r²SCAN single point (28 atoms, 24 k-points): 13 s on 4 vCPUs (AMD EPYC).", "Our DFT code, HSE06 single point with band energies (28 atoms, 12 k-points, bands at 2 k-points): 97 s on 16 vCPUs (AMD EPYC).", "Our DFT code, r²SCAN single point with band energies (28 atoms, 72 k-points, bands at 4 k-points): 10 s on 16 vCPUs (AMD EPYC).", "Our DFT code, r²SCAN DFPT Γ-point phonons, permittivity and Born charges with their ground state (28 atoms, 24 k-points, further k-points of its own for the field's response): 45 s on 16 vCPUs (AMD EPYC).", "pydefect, finite-size charge corrections, 13 runs: 2 to 3 s each on 4 vCPUs (AMD EPYC), summing to 28 s.", "Its runs, timed or not, include those on the perfect crystal, and the semilocal search for the defect's structures."]}}